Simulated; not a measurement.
{"formula": "K2MnZr2Te6", "space_group": "C2/m", "property": "magnetic ground state among collinear orders", "method": {"name": "r²SCAN+rVV10", "program": "dft", "known_error": "On insulators without a U in our tests, it told rightly whether a magnet has a net moment or is an antiferromagnet in 124 of 135, missed measured ordered moments by 0.4 μB on average, and gave an order to 9 of 22 that really have none. Its competing phases and elements may have used any of our builds. Put on one zero, their energies agreed within 0.13 meV per atom in nine of ten, but about one magnetic run in fifty ended in another state."}, "notes": ["The moments are spins alone, and a site's is that within a sphere whose radius is about 0.4 of its atom's shortest bond.", "The values with spin–orbit coupling rest on a further run, with no atom moved and the spins started along c. All the others leave it out.", "Without a U, the gap in r²SCAN+rVV10 of a compound with moments on an open d shell can be several times too narrow.", "With spin–orbit coupling a gap in r²SCAN+rVV10 is usually too narrow, so it needn't be nearer the real one than the gap without.", "The nearest spins form triangles, whose three spins can't all be opposed. So a non-collinear order, which this search leaves out, may be lower."], "caution": "Some of these results are doubtful; see the notes after them.", "structure": {"cell": {"a": 7.206, "b": 12.488, "c": 8.61, "beta": 106.3}, "sites": [["K", "4g", 0, 0.1664, 0], ["Mn", "2c", 0, 0, 0.5], ["Zr", "4h", 0, 0.332, 0.5], ["Te", "4i", 0.2706, 0, 0.2998], ["Te", "8j", 0.2351, 0.165, 0.7005]], "relaxed_in": "r²SCAN+rVV10", "starting_structure": "a calculated one from the Alexandria database"}, "values": {"magnetic_order": "antiferromagnetic", "kind_of_order_is_decided_in_this_method": true, "net_moment_μB_per_formula_unit": 0.0, "site_moments_μB": {"Mn": [4.44, -4.44]}, "with_spin_orbit": {"sizes_of_spin_moments_μB": {"Mn": 4.43}}, "without_it_on_the_same_k_points": {"sizes_of_spin_moments_μB": {"Mn": 4.44}}, "list_of_orders": [{"order": "the ground state's order (spins opposed in 2/3 of the Mn–Mn pairs at 7.21 Å and all at 8.61 Å)", "energy_meV_per_magnetic_atom": -4.5}, {"order": "spins opposed in 2/3 of the Mn–Mn pairs at 7.21 Å and none at 8.61 Å", "energy_meV_per_magnetic_atom": -4.4}, {"order": "spins opposed in none of the Mn–Mn pairs at 7.21 Å and all at 8.61 Å", "energy_meV_per_magnetic_atom": 0.0}, {"order": "parallel spins", "energy_meV_per_magnetic_atom": 0}]}, "ground_state": {"method": "r²SCAN+rVV10", "program": "dft", "energy_above_hull_meV_per_atom": 26}, "notes_on_the_results": {"notes": ["By their coarse meshes of k-points, the list's energies can be several meV off.", "Spins are opposed in 2/3 of the Mn–Mn pairs at 7.21 Å and in all at 8.61 Å. The spins form alternating (1 1 −1) layers, 5.6 Å apart. With its spins parallel, the net moment is 5.00 μB per formula unit, which counts the spin outside the spheres too.", "This is the lowest state found from six collinear starts. The list's distances and energies, per Mn, are from rougher runs with fewer k-points, on the structure relaxed from parallel spins. With the full k-points, and relaxed only where that promised a gain, this state lies 3.4 meV per Mn below parallel spins. Relaxing this order promised next to no gain, so its structure is the one to which the parallel start relaxed.", "The ground state's band edges weren't searched for again with spin–orbit coupling, so its gap with that may be too wide."]}}